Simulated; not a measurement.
{"formula": "Cs3Bi2I6Cl3", "space_group": "P-3m1", "property": "relaxed structure and ground state", "method": {"name": "r²SCAN+D4", "program": "dft", "in_general": "The crystal is relaxed with density functional theory in a plane-wave PAW code, using r²SCAN+D4, with spin. That is r²SCAN, a meta-GGA functional, with the D4 correction for dispersion forces. DFT starts from a learned potential's guess (PET-MAD or PET-OMat) where that lies near the starting structure, and from the starting structure too where the guess goes far. A few collinear magnetic orders are tried wherever a moment survives, and the relaxation keeps the starting symmetry unless such an order lowers it. All this is at 0 K, for perfectly ordered crystals, without zero-point energy, spin–orbit coupling or a Hubbard U. D4 adds an attraction between pairs of atoms, whose strength goes by their elements, their numbers of neighbours and their estimated charges, and a term for triples. For many elements the pairs' strength can change abruptly with the number of neighbours, which put steps of up to 40 meV per atom in the energies of their measured crystals as we scaled the cells. Such steps turned up with Be, Na, Mg, K, Ca, Cr, Mn, Fe, Co, Ni, Rb, Sr, Tc, Ru, Pd, In, Sn, Cs, Ba, Eu, Re, Os, Tl and Pb, though seldom with some of them. Smaller ones, of up to about 7 meV per atom, also turned up with some of the other elements, most often Mo and W.", "caveats": ["Spin–orbit coupling, which is left out, may narrow this gap. In our tests on 266 insulators with bismuth, pooled over methods from PBE and r²SCAN to hybrids and G₀W₀, it took 0.45 eV off the gap in the median, and up to 1.7."]}, "notes": ["The dispersion term of r²SCAN+D4 can change abruptly with an atom's number of neighbours. As we scaled measured crystals' cells, this put steps of up to 5 meV per atom in the energies of some with Cs. We didn't check this crystal or its elements' references for such a step. One could make its cell and energy wrong."], "structure": {"cell": {"a": 8.291, "c": 10.026}, "sites": [["Cs", "1a", 0, 0, 0], ["Cs", "2d", "1/3", "2/3", 0.3141], ["Bi", "2d", "1/3", "2/3", 0.8363], ["I", "6i", 0.1639, 0.8361, 0.6721], ["Cl", "3e", 0.5, 0, 0]], "relaxed_in": "r²SCAN+D4", "starting_structure": "a calculated one, made by putting other elements into a structure from the Materials Project or the Crystallography Open Database and relaxing it with the learned potential PET-OMat", "before_relaxation": {"space_group": "P-3m1", "cell": {"a": 8.418, "c": 10.367}, "sites": [["Cs", "1a", 0, 0, 0], ["Cs", "2d", "1/3", "2/3", 0.3162], ["Bi", "2d", "1/3", "2/3", 0.8423], ["I", "6i", 0.1659, 0.8341, 0.679], ["Cl", "3e", 0.5, 0, 0]]}}, "values": {"volume_Å3_per_atom": 42.63, "density_g_per_cm3": 4.69, "formation_energy_eV_per_atom": -1.314, "band_gap_eV": 2.35, "least_direct_gap_eV": 2.37, "magnetic_order": "none"}, "notes_on_the_results": {"notes": ["Relaxed Cs₃Bi₂I₆Cl₃: space group P-3m1, 14 atoms in the primitive cell, 42.63 Å³ per atom, 4.69 g/cm³", "Neighbours: Cs1 has 6 I at 4.04 Å and 6 Cl at 4.15 Å [CsI₆Cl₆ cuboctahedron]. Cs2 has 3 Cl at 3.96 Å and 9 I (6 at 4.15 and 3 at 4.34 Å) [CsCl₃I₉ cuboctahedron]. Bi has 3 Cl at 2.90 Å and 3 I at 2.94 Å. I has 1 Bi at 2.94 Å and 4 Cs (1 at 4.04, 2 at 4.15 and 1 at 4.34 Å). Cl has 2 Bi at 2.90 Å (180° apart) and 4 Cs (2 at 3.96 and 2 at 4.15 Å).", "Formation energy: −1.314 eV per atom, from bcc Cs (space group Im-3m), rhombohedral Bi (space group R-3m), solid I₂ (space group Cmce) and Cl₂ molecules.", "Magnetism: no moments survive from a start with parallel spins.", "Band gap (r²SCAN+D4): 2.35 eV, indirect, from a point near k = (0.11, 0.09, 0) to Γ. At their nearest, the two edges' k-points lie 0.15 Å⁻¹ apart. The least direct gap is 2.37 eV, at Γ. Spin–orbit coupling, which is left out, may narrow this gap. In our tests on 266 insulators with bismuth, pooled over methods from PBE and r²SCAN to hybrids and G₀W₀, it took 0.45 eV off the gap in the median, and up to 1.7. Here k is in the reciprocal axes of the conventional cell."]}, "run_times": {"this_calculation": ["The learned potential PET-MAD, first guess at the structure, which DFT may not use (14 atoms): 13 s on 4 vCPUs (Intel Xeon).", "r²SCAN+D4 single point (14 atoms, 18 k-points, spin-polarised): 23 s on 4 vCPUs (AMD EPYC).", "r²SCAN+D4 relaxation (14 atoms, 18 k-points, 6 steps): 19 s on 4 vCPUs (AMD EPYC).", "r²SCAN+D4 relaxation (14 atoms, 100 k-points, 2 steps): 12 s on 16 vCPUs (Intel Xeon).", "r²SCAN+D4 single point with band energies (14 atoms, 18 k-points, bands at 35 k-points): 10 s on 16 vCPUs (Intel Xeon).", "r²SCAN+D4 single point with band energies, 2 runs (14 atoms, 18 k-points): 14 s (bands at 19 k-points) and 14 s (bands at 21 k-points) on 4 vCPUs (AMD EPYC).", "Together these used 11 vCPU-minutes."]}}